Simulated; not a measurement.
{"formula": "Ag2PTeSe4", "space_group": "P1", "property": "orbital make-up of the electronic states", "method": {"name": "r²SCAN+rVV10, with Löwdin's projections of the states", "program": "our DFT code", "known_error": "In our tests on 61 crystals, our DFT code and VASP agreed within 0.05 eV on a centre and 1 point on a share nine times in ten, but another choice of orbitals often changes a share by 10 to 60% of itself, and typically moves a centre by 0.1 eV, or by 0.3 for an early metal's d and 0.7 for a metal's p."}, "notes": ["Our DFT code projects the states on free atoms' orbitals, made orthogonal by Löwdin's method, and our own script averages over energy, so counts and shares are approximate.", "A shell's centre is the mean energy of the middle 80% of its filled states, over all its element's atoms, and its marks are the means around their 10% and 90% points. Its count includes its share of the bonds, so a formally empty shell has one too.", "Energies are from the Fermi level, and states are counted down to −12 eV, or −17 for P 3p, Te 5s, Te 5p and Se 4p. A shell may have gaps between its marks, so its centre is a mean and needn't be a level. Weight in a distant band can pull a mark far out, and the centre too.", "Densities of states are of both spins, and are converged to about 5%, except beside narrow peaks and in dips. Those at the Fermi level are averaged over about 0.1 eV, so beside a steep edge they take in its tail.", "The rest of the states lies in shells that aren't named, such as most elements' outer s, or in no orbital, as between the atoms. Most metals' empty p shells aren't projected on, so their neighbours' counts and shares take in part of that weight.", "These states are calculated without spin–orbit coupling, which would split Se 4p and Te 5p."], "caution": "The crystal's structure or ground state is in some doubt; see the notes after the results.", "values": {"filled_shells": {"Ag 4d": {"electrons_per_atom": 9.8, "centre_eV": -3.82, "lower_mark_eV": -4.9, "upper_mark_eV": -2.4}, "P 3p": {"electrons_per_atom": 3.0, "centre_eV": null, "lower_mark_eV": null, "upper_mark_eV": -1.6}, "Te 5s": {"electrons_per_atom": 1.9, "centre_eV": -11.85, "lower_mark_eV": -15.1, "upper_mark_eV": -6.2}, "Te 5p": {"electrons_per_atom": 3.6, "centre_eV": -4.05, "lower_mark_eV": null, "upper_mark_eV": -1.0}, "Se 4p": {"electrons_per_atom": 4.5, "centre_eV": -3.33, "lower_mark_eV": -6.5, "upper_mark_eV": -0.8}}, "states_at_the_fermi_level_per_eV_per_atom": 0.11, "mean_states_per_eV_per_atom_in_ranges_from_the_fermi_level": {"−1.5 to 0 eV": 0.52, "−0.3 to 0 eV": 0.15, "0 to 0.3 eV": 0.097, "0 to 1.5 eV": 0.21}, "shares_at_the_fermi_level_percent": {"Se 4p": 50, "Te 5p": 33, "Ag 4d": 5, "P 3p": 3, "Te 5s": 1, "the rest": 7}, "states_at_the_fermi_level_per_eV_per_atom_of_its_element": {"Ag 4d": 0.024, "P 3p": 0.026, "Te 5s": 0.006, "Te 5p": 0.3, "Se 4p": 0.11}}, "structure": {"cell": {"a": 4.751, "b": 6.444, "c": 6.711, "alpha": 83.46, "beta": 76.73, "gamma": 87.86}, "sites": [["Ag", "1a", 0, 0, 0], ["Ag", "1a", 0.2279, 0.7405, 0.6055], ["P", "1a", 0.6682, 0.2363, 0.5718], ["Te", "1a", 0.592, 0.5301, 0.0796], ["Se", "1a", 0.0987, 0.6678, 0.2399], ["Se", "1a", 0.2414, 0.3359, 0.7672], ["Se", "1a", 0.5291, 0.1593, 0.2733], ["Se", "1a", 0.6868, 0.8951, 0.7006]], "relaxed_in": "r²SCAN+rVV10", "starting_structure": "a calculated one from the Alexandria database"}, "ground_state": {"method": "r²SCAN+rVV10", "program": "our DFT code", "energy_above_hull_meV_per_atom": 108, "magnetic_order": "none"}, "notes_on_the_results": {"notes": ["Part of P 3p lies far down, among the s bands, which pull its lower mark down to −12.0 eV, and can pull its centre too, which comes out at −4.74 eV, so neither is given as a value.", "Part of Te 5p lies far down, among the s bands, which pull its lower mark down to −8.7 eV, so that isn't given as a value.", "Within 1.5 eV of the Fermi level the density of states, per eV and atom and averaged over about 0.1 eV, is highest (0.84) at −0.65 eV. Within 1.5 eV of the Fermi level it is lowest (0.090) at +0.30 eV.", "The remaining notes are on the crystal's structure and ground state.", "The crystal's relaxation moved far from the starting structure."]}, "run_times": {"this_property": ["Our DFT code, r²SCAN+rVV10 single point with density of states (8 atoms, 288 k-points, 1,400-point k-mesh for the density of states): 90 s on 16 vCPUs (AMD EPYC)."]}}